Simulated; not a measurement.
{"formula": "MnRh4Al3", "space_group": "Pmmm", "property": "optical response and colour of a metal", "method": {"name": "r²SCAN", "program": "dft", "known_error": "In our tests on 21 metals, its reflectance near 633 nm missed the measured one by 4 percentage points in the median, but by 19 to 28 in copper, TiN and AuAl₂, and in an earlier test by 38 in VN."}, "notes": ["The spectrum is that of independent particles, without local fields or spin–orbit coupling. The free electrons' damping isn't calculated, but taken as 0.1 eV. The transitions between bands are smeared by 0.1 eV, and their lifetimes, which would smooth peaks and dips, are left out.", "A reflectance is a flat surface's at normal incidence, and the colour is that of its mirror reflection in daylight. They and ε are means over polarisations. The film is free-standing and has that mean ε, and the sunlight is AM1.5G. The sphere is far smaller than the wavelength, and a value for a range is a mean over photon energy.", "These are the figures of the magnetic order that is given, and can change much with that order. The plasma energy and colour can be far off if the moments are false.", "The lowest plasmon is taken as the first energy at which ε₁ rises through zero with an ε₂ under 2, or under 5 if that zero is sharp. The strongest peak of energy loss can lie far higher. Over 8 eV ε₁ often grazes zero, so the plasmon can be many eV wide, and another zero could have counted. Its energy hasn't been tested against measurement.", "The remaining notes are on the crystal's structure and ground state.", "r²SCAN can give a metal moments that are too large, or that the real one lacks, and can choose the wrong order."], "caution": "The crystal's structure or ground state is in some doubt; see the notes after the results.", "structure": {"cell": {"a": 2.996, "b": 4.233, "c": 8.457}, "sites": [["Mn", "1a", 0, 0, 0], ["Rh", "1f", 0.5, 0.5, 0], ["Rh", "1h", 0.5, 0.5, 0.5], ["Rh", "2s", 0.5, 0, 0.257], ["Al", "1c", 0, 0, 0.5], ["Al", "2r", 0, 0.5, 0.2473]], "relaxed_in": "r²SCAN", "starting_structure": "a calculated one from the Alexandria database"}, "values": {"unscreened_plasma_energy_of_free_electrons_eV": 3.78, "least_unscreened_plasma_energy_over_polarisations_eV": 3.55, "polarisation_of_plasmon_and_onset": "along a", "lowest_plasmon_eV": 18.45, "interband_onset_eV": null, "reflectance_percent": {"450 nm": 46, "550 nm": 49, "633 nm": 51, "650 nm": 51}, "permittivity_at_633_nm": {"ε1": 2.7, "ε2": 19}, "interband_ε2": {"0.5 eV": 35, "0.75 eV": 33, "1 eV": 28, "1.25 eV": 25, "1.5 eV": 22, "2 eV": 18, "3 eV": 13, "5 eV": 6.2}, "colour_CIELAB": {"L*": 76, "a*": 0, "b*": 3, "C*": 3}, "sunlight_absorbed_by_an_opaque_piece_percent": 47, "daylight_through_a_10_nm_film_percent": 26, "width_of_hyperbolic_range_eV": 0.0, "absorption_of_a_small_sphere_in_water_um2_per_um3": {"400 to 700 nm": 15, "700 to 1350 nm": 5.7}, "mean_interband_ε2_from_800_to_2500_nm": 28}, "ground_state": {"method": "r²SCAN", "program": "dft", "energy_above_hull_meV_per_atom": 9, "magnetic_order": "ferromagnetic"}, "notes_on_the_results": {"notes": ["The DFT code found the electrons' ground state again for the spectrum, with its own PAW datasets, at the structure that an earlier build had relaxed. The spectrum's ε₁ includes, at each photon energy, the part from the empty bands above those that are summed, and from the atoms' cores where their datasets allow that.", "The free electrons' plasma energy is 3.78 eV (3.9 along a, 3.8 along b and 3.5 along c). The plasmon is given for light polarised along a, where the crystal conducts best. That polarisation's ε₁ first rises through zero at 0.76 eV, but with an ε₂ of 32 that is too damped to count as a plasmon. The lowest zero that is sharp, or has little loss, is the plasmon at 18.45 eV.", "Up to 8 eV, the mean ε₂ of the transitions between bands has a local peak of 7.1 at 6.5 eV. For light polarised along a, the ε₂ of the transitions between bands is already over 1 at 0.3 eV, the lowest energy that is looked at, so no onset is given. A clear window, in which it stays under 1 just above the plasmon, is looked for only where the plasmon lies under 5 eV.", "At 633 nm, depending on the polarisation, it reflects 50% along a, 50% along b and 52% along c, a contrast of 3 points by the unrounded values.", "The absorption of a small sphere of it in water has no strong, clear peak between 0.5 and 5 eV, but rises to 66 μm² per μm³ by 5 eV. The sphere's plasmon needs ε₁ near −3.5 and a small ε₂.", "From 4.31 eV to 4.70 eV, ε₁ is negative for one polarisation and positive for another, and that is the widest of several such stretches. But to count as hyperbolic it has to be larger in size than ε₂ in both, and no such range is 0.05 eV wide. Within that stretch it comes nearest at 4.60 eV, where ε is −0.68 + 8.0i along a, −0.87 + 8.0i along b and 0.18 + 8.1i along c.", "ε₁ only grazes zero at the plasmon of 18.45 eV, so a small change in ε₁ would remove that crossing. At energies just above the plasmon it stays under 0.04, and it turns negative again at 18.77 eV. Its widest positive stretch after that is from 19.67 eV to 22.73 eV.", "The remaining notes are on the crystal's structure and ground state.", "The crystal lies 9 meV per atom above another structure of this formula, one built by analogy with a form of LiRh₄Al₃, in space group I4/mmm.", "A non-collinear magnetic order, of which none was calculated, is likely to be lower."]}, "run_times": {"this_property": ["r²SCAN single point with independent-particle optics (8 atoms, 960 k-points, 60 empty bands, k·p interpolation between 240 of the k-points, spin-polarised): 68 s on 16 vCPUs (Intel Xeon)."]}}